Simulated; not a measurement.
{"formula": "Nb2NiSe4S2", "space_group": "C2/m", "property": "Bader charges", "method": {"name": "r²SCAN+rVV10, with Bader's analysis of the density", "program": "our DFT code", "known_error": "In our tests on over 100 crystals, our DFT code's and VASP's mean charges of an element differed by 0.01 e in the median, and by about 0.3 e at most, in perchlorates, where our DFT code's match a calculation with all the electrons."}, "notes": ["A Bader charge is not an oxidation state: in a salt it's usually smaller, and in an alloy it also counts how the atoms share the space.", "Our own script averages the atoms' charges, and gives any maximum of the density on a bond between two like atoms of a non-metal or metalloid to those atoms.", "Electrons between the atoms, as in an electride, count as an atom's unless the density has a maximum there."], "values": {"mean_charges_e": {"Ni": 0.34, "Nb": 1.79, "Se": -0.57, "S": -0.83}, "mean_basin_volumes_Å3": {"Ni": 13.2, "Nb": 12.5, "Se": 25.6, "S": 24.4}}, "structure": {"cell": {"a": 12.527, "b": 3.368, "c": 10.256, "beta": 118.89}, "sites": [["Ni", "2a", 0, 0, 0], ["Nb", "4i", 0.3165, 0, 0.7052], ["Se", "4i", 0.0037, 0, 0.228], ["Se", "4i", 0.2103, 0, 0.1197], ["S", "4i", 0.3345, 0, 0.4626]], "relaxed_in": "r²SCAN+rVV10", "starting_structure": "a calculated one from the Open Quantum Materials Database"}, "ground_state": {"method": "r²SCAN+rVV10", "program": "our DFT code", "energy_above_hull_meV_per_atom": 40, "magnetic_order": "none"}, "run_times": {"this_property": ["Our DFT code, r²SCAN+rVV10 single point with Bader charges (9 atoms, 480 k-points): 11 s on 16 vCPUs (AMD EPYC)."]}}